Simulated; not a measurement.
{"material": "amorphous Ta₈₈Si₁₂ oxide", "family": "amorphous high-κ oxides", "design": {"base": "Ta", "second": "Si", "second_percent": 12, "third": null, "third_percent": 0, "fourth": null, "fourth_percent": 0, "nitrogen": 0}, "nominal_atomic_percent": {"O": 70.93, "Si": 3.49, "Ta": 25.58}, "method": "One cell of this glass, which learned potentials quenched from the melt and DFT then relaxed. One cell's values scatter about the glass's. Springs kept the hot anions from pairing. So fast a quench leaves more disorder than a real glass has, and the composition may really crystallise or unmix. VASP then calculated the cells in r²SCAN+rVV10 at one k-point, without spin. A cell counts as relaxed if no force is over 0.15 eV/Å. A learned potential proposes how the ions follow a strain or a field, and directions in which it slides are pinned. That can leave one cell's modulus a fifth too high. The moduli are Voigt's averages, an upper bound. Neighbours are counted within 1.32 times the cation's usual distance to its three nearest anions, and their means are over the cations. The mean bond length averages each kind of bond's median. The formation energy is from the elements' crystals and molecules, whose runs had their own cutoff and k-meshes, with no correction. The electrons' responses are plain r²SCAN's. The spectrum is of independent electrons on a finer mesh, with the empty bands raised by HSE06's shift. Tauc's line is fitted where α is 30,000 to 200,000 per cm, and no gap is given where it ends well below the cells' lowest transitions. The index is at 633 nm, from ε∞ in a finite field, with that spectrum's dispersion.", "check_against_measurements": {"summary": "Against measurements on dense films and bulk glasses of oxides and oxynitrides, this method's mean error, and its root-mean-square error in a change, were: density 1% low and 5% (45 cases); Young's modulus 18% low and 21% (29 cases); index 1% high and 3% (34 cases); dielectric constant κ 3% low and 37% (76 cases); Tauc gap 13% low and 23% (31 cases, and 1 with no value). Over amorphous materials of all sorts, they were 1% high and 2% for 50 bond lengths, and 1% high and 13% for 53 coordination numbers. No formation energy or thermal conductivity was compared.", "properties": {"density": {"bar": "met", "least_change_taken_as_resolved": "12%"}, "Young's modulus": {"bar": "missed, with an error in a change of 21% (23% among films), against a bar of 11% and 64% for predicting no change", "least_change_taken_as_resolved": "26%"}, "refractive index": {"bar": "missed, with an error in a change of 4.1% among films, against a bar of 3.5% and 19% for predicting no change", "least_change_taken_as_resolved": "7%"}, "dielectric constant κ": {"bar": "missed, with an error in a change of 37% (45% among films), against a bar of 15% and 90% for predicting no change", "least_change_taken_as_resolved": "57%"}, "Tauc gap": {"bar": "missed, with an error in a change of 23%, against a bar of 9% and 39% for predicting no change", "least_change_taken_as_resolved": "26%"}, "mean bond length": {"bar": "missed, with an error in a change of 2.7% among films, against a bar of 2% and 22% for predicting no change", "least_change_taken_as_resolved": "4%"}, "mean coordination number": {"bar": "missed, with an error in a change of 13% (15% among films), against a bar of 10% and 69% for predicting no change", "least_change_taken_as_resolved": "17%"}}}, "atoms_in_the_cell": {"O": 71, "Si": 3, "Ta": 26}, "density_g_per_cm3": 6.668, "youngs_modulus_gpa": 70.933, "mean_coordination": 5.207, "mean_bond_length_angstrom": 1.912, "formation_energy_ev_per_atom": -2.998, "bulk_modulus_gpa": 41.893, "shear_modulus_gpa": 29.123, "failures": [], "structure_from_the_learned_potential": {"cubic_cell_side_angstrom": 11.392, "positions_angstrom": {"O": [[0.324, 8.015, 2.152], [0.545, 0.805, 4.103], [8.071, 3.875, 1.696], [5.723, 10.438, 5.9], [11.036, 10.376, 6.06], [0.95, 6.18, 4.246], [6.506, 1.071, 4.419], [11.236, 2.8, 5.535], [8.318, 8.9, 7.603], [2.996, 3.5, 8.358], [7.843, 6.296, 3.596], [8.268, 6.346, 11.194], [3.455, 5.398, 10.721], [0.281, 0.62, 0.558], [10.865, 7.402, 7.559], [10.386, 2.882, 11.121], [2.912, 7.041, 2.09], [2.911, 9.935, 6.459], [1.181, 9.802, 10.767], [4.094, 1.298, 9.741], [8.126, 3.535, 5.091], [9.517, 1.726, 2.386], [6.066, 3.881, 3.718], [1.349, 4.076, 10.414], [1.557, 9.369, 4.105], [3.493, 9.754, 9.035], [9.831, 10.253, 11.302], [1.279, 1.255, 9.75], [1.981, 3.808, 4.244], [6.452, 10.934, 11.254], [5.894, 5.893, 6.834], [9.687, 8.262, 5.236], [9.595, 1.093, 6.693], [3.367, 7.936, 4.856], [8.83, 8.286, 2.251], [1.299, 1.13, 7.176], [5.679, 9.009, 2.714], [7.469, 1.898, 9.63], [10.87, 9.915, 8.664], [6.539, 7.197, 9.388], [5.494, 2.013, 0.336], [4.128, 5.528, 4.727], [8.425, 6.192, 7.549], [7.092, 2.091, 7.111], [3.796, 10.844, 0.7], [10.604, 10.444, 2.465], [3.971, 2.03, 3.071], [10.527, 5.295, 5.896], [0.397, 2.817, 1.85], [5.896, 11.029, 8.639], [9.92, 0.932, 9.325], [4.611, 3.01, 5.571], [10.239, 5.65, 9.686], [10.484, 7.734, 11.232], [0.728, 5.047, 8.036], [2.034, 7.188, 9.611], [5.673, 0.038, 2.196], [3.936, 10.485, 4.056], [5.04, 8.278, 7.262], [10.387, 5.333, 0.919], [3.988, 4.575, 2.093], [6.748, 8.522, 0.241], [3.159, 6.028, 7.468], [10.055, 4.306, 3.35], [7.689, 9.986, 4.029], [2.667, 2.133, 0.674], [4.066, 8.285, 0.179], [6.95, 7.844, 5.541], [5.872, 6.136, 0.5], [3.918, 0.758, 7.253], [9.504, 3.649, 8.032]], "Si": [[2.955, 9.553, 4.919], [9.868, 6.267, 11.097], [6.867, 7.071, 10.977]], "Ta": [[2.66, 8.789, 10.316], [4.201, 1.244, 1.376], [0.08, 4.374, 4.61], [11.355, 0.865, 5.954], [3.818, 3.774, 3.942], [0.993, 2.485, 11.282], [5.423, 9.701, 0.992], [2.79, 1.661, 8.424], [9.937, 3.539, 1.394], [1.663, 7.598, 3.356], [8.199, 8.171, 4.196], [11.055, 11.054, 10.155], [10.139, 9.023, 7.105], [10.234, 8.936, 1.316], [5.978, 0.895, 10.1], [7.825, 4.48, 3.476], [10.221, 5.525, 7.797], [6.99, 7.396, 7.515], [6.45, 2.582, 5.424], [8.773, 1.992, 8.157], [4.064, 5.999, 0.924], [11.108, 0.839, 2.408], [4.627, 10.313, 7.394], [2.248, 5.227, 9.043], [4.307, 6.671, 6.21], [5.892, 10.639, 3.967]]}}, "structure_relaxed_by_dft": {"cubic_cell_side_angstrom": 11.385, "positions_angstrom": {"O": [[0.374, 8.069, 2.078], [0.602, 0.738, 4.091], [8.027, 3.889, 1.656], [5.698, 10.437, 5.908], [11.066, 10.339, 6.037], [0.892, 6.164, 4.125], [6.504, 1.101, 4.43], [11.105, 2.731, 5.366], [8.31, 8.88, 7.598], [3.022, 3.531, 8.322], [7.725, 6.315, 3.563], [8.279, 6.307, 11.189], [3.516, 5.37, 10.689], [0.257, 0.631, 0.566], [10.869, 7.39, 7.526], [10.381, 2.87, 11.117], [2.938, 7.039, 2.06], [2.909, 9.952, 6.42], [1.164, 9.785, 10.811], [4.097, 1.353, 9.743], [8.095, 3.588, 5.093], [9.504, 1.753, 2.408], [6.022, 3.867, 3.71], [1.394, 4.065, 10.417], [1.557, 9.368, 4.077], [3.454, 9.755, 9.043], [9.801, 10.262, 11.282], [1.292, 1.239, 9.761], [1.969, 3.791, 4.277], [6.448, 10.916, 11.244], [5.896, 5.885, 6.829], [9.622, 8.231, 5.222], [9.57, 1.034, 6.699], [3.379, 7.94, 4.832], [8.838, 8.27, 2.254], [1.261, 1.213, 7.16], [5.8, 8.981, 2.758], [7.478, 1.902, 9.644], [10.849, 9.913, 8.649], [6.54, 7.173, 9.397], [5.485, 2.009, 0.376], [4.101, 5.52, 4.728], [8.43, 6.175, 7.533], [7.093, 2.111, 7.125], [3.8, 10.782, 0.721], [10.542, 10.461, 2.462], [3.96, 1.994, 3.108], [10.588, 5.25, 5.901], [0.385, 2.846, 1.867], [5.856, 11.043, 8.656], [9.94, 0.947, 9.334], [4.588, 3.02, 5.602], [10.247, 5.633, 9.68], [10.462, 7.742, 11.2], [0.75, 5.058, 8.046], [2.056, 7.186, 9.664], [5.695, 0.014, 2.194], [3.959, 10.465, 4.0], [5.049, 8.287, 7.295], [10.419, 5.327, 0.92], [3.965, 4.538, 2.101], [6.801, 8.51, 0.256], [3.173, 6.073, 7.47], [9.964, 4.352, 3.327], [7.743, 10.043, 4.081], [2.653, 2.061, 0.707], [4.123, 8.274, 0.187], [6.885, 7.861, 5.54], [5.893, 6.129, 0.535], [3.885, 0.762, 7.265], [9.543, 3.629, 8.007]], "Si": [[2.961, 9.558, 4.878], [9.882, 6.257, 11.094], [6.886, 7.049, 10.985]], "Ta": [[2.671, 8.797, 10.366], [4.202, 1.2, 1.413], [0.054, 4.356, 4.545], [11.339, 0.85, 5.928], [3.81, 3.754, 3.957], [0.992, 2.488, 11.298], [5.465, 9.667, 1.018], [2.772, 1.692, 8.428], [9.89, 3.542, 1.389], [1.67, 7.6, 3.317], [8.133, 8.185, 4.174], [11.06, 11.037, 10.154], [10.135, 9.008, 7.082], [10.227, 8.945, 1.302], [5.971, 0.917, 10.122], [7.782, 4.499, 3.449], [10.223, 5.507, 7.796], [6.986, 7.393, 7.522], [6.441, 2.616, 5.447], [8.783, 1.979, 8.161], [4.083, 5.963, 0.926], [11.098, 0.849, 2.424], [4.593, 10.305, 7.415], [2.281, 5.24, 9.036], [4.321, 6.689, 6.187], [5.928, 10.657, 4.0]]}}, "run_times": ["melt and quench on the learned potential PET-MAD-S 1.6, 3 runs (100 atoms): 4,510 to 5,282 s each on 4 vCPUs (AMD EPYC, Intel Xeon).", "r²SCAN+rVV10 relaxation in VASP, 6 runs (100 to 103 atoms): 357 to 2,614 s each on 16 vCPUs (AMD EPYC, Intel Xeon).", "r²SCAN response to a field in VASP, 4 runs (100 to 103 atoms): 1,114 to 2,013 s each on 16 vCPUs (AMD EPYC, Intel Xeon).", "r²SCAN response to a field in VASP (again, by damped steps, as the Born charges had missed their sum rule), 2 runs (100 atoms): 4,191 to 5,110 s each on 16 vCPUs (AMD EPYC).", "r²SCAN+rVV10 force constants in VASP, 4 runs (100 to 103 atoms): 669 to 755 s each on 16 vCPUs (AMD EPYC).", "r²SCAN+rVV10 elastic constants in VASP, 6 runs (100 to 103 atoms): 776 to 1,667 s each on 16 vCPUs (AMD EPYC, Intel Xeon).", "HSE06 levels in VASP, 4 runs (100 to 103 atoms): 207 to 348 s each on 16 vCPUs (AMD EPYC, Intel Xeon).", "r²SCAN optical spectrum in VASP, 4 runs (100 to 103 atoms): 574 to 977 s each on 16 vCPUs (AMD EPYC, Intel Xeon).", "melt and quench on the learned potential PET-MAD-S 1.6 (with VASP's single points, to correct its pressure), 3 runs (103 atoms): 5,629 to 8,581 s each on 4 vCPUs (AMD EPYC)."]}